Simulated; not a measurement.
{"formula": "Li2U3O7(PO4)2", "space_group": "I4_1/amd", "property": "band gap", "method": {"name": "HSE06, without phonons or spin–orbit coupling, but for the values that name the coupling", "program": "dft", "known_error": ""}, "notes": ["The change that spin–orbit coupling makes to the gap is from HSE06 made self-consistent with it.", "HSE06's band edges weren't searched for again with the coupling, so its gap with that may really be narrower.", "Coordinates of k are in the reciprocal axes of the conventional cell."], "caution": "The crystal's structure or ground state is in some doubt; see the notes after the results.", "values": {"band_gap_eV": 4.46, "gap_type": "indirect", "valence_top_at": "zone-boundary point k = (0.5, 0.5, 0.5)", "conduction_bottom_at": "Γ", "least_direct_gap_eV": 4.54, "least_direct_gap_at": "zone-boundary point k = (0.5, 0.5, 0.5)", "band_gap_with_spin_orbit_eV": 4.1, "least_direct_gap_with_spin_orbit_eV": 4.15}, "structure": {"origin_choice": 2, "cell": {"a": 7.146, "c": 25.244}, "sites": [["Li", "8e", 0, 0.25, 0.0605], ["U", "4a", 0, 0.75, 0.125], ["U", "8e", 0, 0.25, 0.2913], ["P", "8e", 0, 0.25, 0.1634], ["O", "4b", 0, 0.25, 0.375], ["O", "8e", 0, 0.25, 0.8049], ["O", "16h", 0, 0.0016, 0.7116], ["O", "16h", 0, 0.0788, 0.1266], ["O", "16h", 0, 0.0823, 0.5481]], "relaxed_in": "r²SCAN", "starting_structure": "a measured one from the Crystallography Open Database"}, "ground_state": {"method": "r²SCAN", "program": "dft", "energy_above_hull_meV_per_atom": 0, "band_gap_eV": 2.69, "band_gap_with_spin_orbit_eV": 2.34, "magnetic_order": "none"}, "notes_on_the_results": {"notes": ["A uranyl group also absorbs light from about 2.5 eV (Skrodzki et al., 2018, Sci. Rep. 8, 11629), by an excitation within the group, which a band gap leaves out.", "The remaining notes are on the crystal's structure and ground state.", "The ground state's band edges weren't searched for again with spin–orbit coupling, so its gap with that may be too wide."]}, "run_times": {"this_property": ["HSE06 single point with band energies (44 atoms, 25 k-points, bands at 5 k-points): 4.7 min on 32 vCPUs (AMD EPYC).", "HSE06 single point with band energies (44 atoms, 9 k-points, bands at 1 k-point): 2.0 min on 16 vCPUs (AMD EPYC).", "HSE06+SOC single point with band energies (44 atoms, 9 k-points, bands at 1 k-point): 20 min on 8 vCPUs (AMD EPYC).", "Together these used 5.7 vCPU-hours."]}}